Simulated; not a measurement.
{"formula": "ZnS", "space_group": "F-43m", "property": "lattice thermal conductivity", "of": {"temperature_K": 300}, "method": {"name": "the phonons' Boltzmann equation with three-phonon, four-phonon and isotope scattering, and wave-like tunnelling between branches, on forces from r²SCAN", "program": "The DFT code, phono3py 4.13 and FourPhonon 1.3, with our own scripts for the force constants", "known_error": "In our test of r²SCAN near 300 K on 44 crystals that are bonded in three dimensions, it lay typically 13% above single crystals' measured values and 50% above polycrystals', and one in ten was off by a factor of 2."}, "notes": ["The conductivity is a mean over directions, for the perfect lattice as it is at 0 K, whether or not that survives to this temperature.", "The force constants were fitted to the forces in 76 randomly displaced supercells, with Born charges found by perturbation theory with r²SCAN.", "The strongest bonds set the cubic forces' share, which says little of a loosely held atom.", "The carriers' medians are weighted by the heat that each mode carries, and that of the free path needn't be the product of the other two. These medians follow whichever modes still carry the heat, so more scattering can raise them.", "Branches are counted from the lowest at each wavevector.", "The phonons' mesh has 9,261 wavevectors, and a listed mode's share of the heat is that of all its equivalent wavevectors together. The modes nearest Γ also stand for the longer waves that the mesh misses, so their shares, and those of the lowest frequencies, depend on the mesh. The four-phonon rates are sampled at random, so the lifetime and share of a mode that is scattered mostly that way can be far off.", "Tunnelling between branches is in the conductivity, and is left out of the shares of the heat and of the medians. Tunnelling isn't calculated again for any figure in grains, with one isotope or without four-phonon scattering.", "The grains' walls are taken to scatter every phonon.", "Wavevectors q are in the reciprocal axes of the conventional cell.", "The remaining notes are on the crystal's structure and ground state.", "The gap in r²SCAN is typically 20 to 30% too narrow, by our tests."], "values": {"conductivity_W_per_m_K": 36, "isotopically_pure_conductivity_W_per_m_K": 41, "conductivity_in_100_nm_grains_W_per_m_K": 12, "lattice_thermal_diffusivity_mm2_per_s": 19, "isochoric_heat_capacity_MJ_per_m3_K": 1.91, "heat_carriers": {"median_free_path_nm": 290, "median_speed_km_per_s": 2.7, "median_lifetime_ps": 100, "percent_of_heat_capacity_that_carries_half_the_heat": 1.2}, "frequency_below_which_heat_is_carried_cm-1": {"50%": 55, "90%": 104}, "percent_of_heat_by_frequency_cm-1": {"0 to 20": 13, "20 to 40": 15, "40 to 60": 28, "60 to 80": 25, "80 to 100": 9, "100 to 120": 3, "120 to 140": 4, "over 140": 4}, "percent_of_heat_by_branch": {"1": 34, "2": 32, "3": 34, "4": 0, "5": 0, "6": 0}, "modes_that_carry_the_most_heat": [{"branch": 3, "at": "q = (1/7, 1/21, 1/21)", "equivalent_wavevectors": 24, "frequency_cm-1": 54, "speed_km_per_s": 5.5, "lifetime_ps": 140, "percent_of_heat": 4.2}, {"branch": 2, "at": "q = (1/21, 1/21, 1/21)", "equivalent_wavevectors": 8, "frequency_cm-1": 14, "speed_km_per_s": 2.7, "lifetime_ps": 1100, "percent_of_heat": 3.7}, {"branch": 1, "at": "q = (1/21, 1/21, 1/21)", "equivalent_wavevectors": 8, "frequency_cm-1": 14, "speed_km_per_s": 2.7, "lifetime_ps": 1100, "percent_of_heat": 3.7}, {"branch": 3, "at": "q = (2/21, 2/21, 0)", "equivalent_wavevectors": 12, "frequency_cm-1": 46, "speed_km_per_s": 5.4, "lifetime_ps": 230, "percent_of_heat": 3.5}, {"branch": 3, "at": "q = (2/21, 0, 0)", "equivalent_wavevectors": 6, "frequency_cm-1": 30, "speed_km_per_s": 5.1, "lifetime_ps": 420, "percent_of_heat": 3.5}, {"branch": 3, "at": "q = (1/21, 1/21, 1/21)", "equivalent_wavevectors": 8, "frequency_cm-1": 31, "speed_km_per_s": 6.0, "lifetime_ps": 140, "percent_of_heat": 2.2}, {"branch": 3, "at": "q = (4/21, 2/21, 0)", "equivalent_wavevectors": 24, "frequency_cm-1": 70, "speed_km_per_s": 5.0, "lifetime_ps": 100, "percent_of_heat": 2.2}, {"branch": 1, "at": "q = (2/21, 2/21, 0)", "equivalent_wavevectors": 12, "frequency_cm-1": 19, "speed_km_per_s": 2.2, "lifetime_ps": 800, "percent_of_heat": 2.1}], "heat_capacity_weighted_anharmonic_linewidth_percent_of_frequency": 1.8, "cubic_forces_at_classical_thermal_displacements_percent_of_harmonic": 21, "four_phonon_percent_of_heat_carrying_phonons_scattering": 18, "tunnelling_percent_of_conductivity": 1}, "measured": ["The measured thermal conductivity of the lattice is 27 W/(m K), at 300 K (quoted by Toher et al., arXiv:1407.7789, 2014).", "Defects scatter too, so a real sample's value tends to lie below a perfect crystal's.", "Measured: thermal conductivity 27 W/(m K) (cubic, single crystal, undoped).", "Measured: thermal conductivity 26.5 W/(m K) (zincblende, 273 K).", "Measured: thermal conductivity 27 W/(m K) (m-ZnS grade)."], "structure": {"cell": {"a": 5.39}, "sites": [["Zn", "4a", 0, 0, 0], ["S", "4c", 0.25, 0.25, 0.25]], "relaxed_in": "r²SCAN", "starting_structure": "a measured one from the Crystallography Open Database"}, "ground_state": {"method": "r²SCAN", "program": "dft", "energy_above_hull_meV_per_atom": 0, "magnetic_order": "none"}, "notes_on_the_results": {"notes": ["The conductivity would be 24% higher without four-phonon scattering, and 2% lower in the relaxation-time approximation.", "Our own correction for the longest sound waves, which phono3py's mesh samples poorly, gives 9% of the conductivity.", "A separate calculation of its harmonic spectrum, by frozen waves, found no imaginary mode at its own wavevectors."]}, "run_times": {"this_property": ["Drawing of randomly displaced supercells: 1 s on 4 vCPUs (AMD EPYC).", "r²SCAN single point, 74 runs: from 7 s (18 atoms, 12 k-points) to 31 s (28 atoms, 18 k-points) on 4 vCPUs (AMD EPYC), summing to 19 min.", "r²SCAN single point, 6 runs: from 12 s (32 atoms, 15 k-points) to 18 s (30 atoms, 32 k-points) on 16 vCPUs, summing to 89 s.", "r²SCAN DFPT permittivity and Born charges with their ground state (2 atoms, 7×7×7 k-mesh, 8×8×8 k-mesh for the field's response in a reduced basis): 44 s on 4 vCPUs (Intel Xeon).", "phono3py and FourPhonon, phonon Boltzmann transport with three-phonon scattering and randomly sampled four-phonon processes, after a fit of force constants to given forces (2 atoms, 9,261 three-phonon q-points): 1.7 min on 16 vCPUs (AMD EPYC).", "Together these used 2.2 vCPU-hours."]}}